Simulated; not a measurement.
{"formula": "Na2MgRh2O6", "space_group": "C2/m", "property": "Bader charges", "method": {"name": "r²SCAN, with Bader's analysis of the density", "program": "our DFT code", "known_error": "In our tests on over 100 crystals, our DFT code's and VASP's mean charges of an element differed by 0.01 e in the median, and by about 0.3 e at most, in perchlorates, where our DFT code's match a calculation with all the electrons."}, "notes": ["A Bader charge is not an oxidation state: in a salt it's usually smaller, and in an alloy it also counts how the atoms share the space.", "Our own script averages the atoms' charges, and gives any maximum of the density on a bond between two like atoms of a non-metal or metalloid to those atoms.", "Electrons between the atoms, as in an electride, count as an atom's unless the density has a maximum there.", "The remaining notes are on the crystal's structure and ground state.", "Without a U, r²SCAN can turn an insulating oxide or halide with moments into a metal.", "r²SCAN can give a metal moments that are too large, or that the real one lacks, and can choose the wrong order."], "caution": "The crystal's structure or ground state is in some doubt; see the notes after the results.", "structure": {"cell": {"a": 5.241, "b": 8.89, "c": 5.668, "beta": 106.89}, "sites": [["Na", "4g", 0, 0.1694, 0], ["Mg", "2c", 0, 0, 0.5], ["Rh", "4h", 0, 0.3403, 0.5], ["O", "4i", 0.2672, 0, 0.2936], ["O", "8j", 0.2276, 0.1749, 0.6903]], "relaxed_in": "r²SCAN", "starting_structure": "a calculated one from the Alexandria database"}, "values": {"mean_charges_e": {"Na": 0.88, "Mg": 1.75, "Rh": 1.56, "O": -1.1}, "mean_basin_volumes_Å3": {"Na": 8.0, "Mg": 4.5, "Rh": 11.1, "O": 13.9}}, "ground_state": {"method": "r²SCAN", "program": "our DFT code", "energy_above_hull_meV_per_atom": 16, "magnetic_order": "antiferromagnetic", "kind_of_order_is_decided_in_this_method": false}, "notes_on_the_results": {"notes": ["The remaining notes are on the crystal's structure and ground state.", "The magnetic order is undecided, since the lowest states are too close to rank with confidence.", "The ground state leaves out spin–orbit coupling, which is strong on Rh, and can change or remove the moments, and with them the order and any gap."]}, "run_times": {"this_property": ["Our DFT code, r²SCAN single point with Bader charges (22 atoms, 400 k-points, spin-polarised): 1.8 min on 16 vCPUs (Intel Xeon)."]}}